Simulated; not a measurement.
{"formula": "Ti3W(PO4)6", "space_group": "R3", "property": "point defect", "of": {"defect": "Nb on W's site"}, "method": {"name": "r²SCAN supercell at one k-point, searched from several starting structures in PBEsol, corrected for its size, and set against HSE06's band edges", "program": "VASP 6.6.1, with our DFT code for the band edges and the permittivity, and pydefect 0.10.1 for the correction", "known_error": "Twenty-four acceptors' levels were 0.26 eV from measured ones on average, and mostly too deep; formation energies were 0.5 eV off for Schottky and Frenkel pairs, nearly all in halides, and a like calculation of neutral oxygen vacancies was 0.8 eV off."}, "notes": ["Charges from +1 to −1 were calculated, in a supercell of 102 atoms whose images lie 8.8 Å apart. There, at one mean-value k-point, away from Γ, VASP relaxed ten defect structures with PBEsol, and then, with r²SCAN, the best at each charge that the defect held. A relaxation stops, often at its first step in the second functional, once it is predicted to gain under 4 meV more in the first or 8 meV in the second, and that gain is counted. One that runs out of steps may have up to 50 meV left. The size correction (after Kumagai and Oba) uses a static permittivity of 12.8 to 13.5 by axis.", "The band edges are HSE06's, by our DFT code, 3.9 eV apart. Aligned by the mean electrostatic potential, HSE06's valence-band top lies 0.79 eV below r²SCAN's, and its conduction-band bottom 0.35 eV above r²SCAN's, whose gap is 2.79 eV with the supercell's settings. These values leave out spin–orbit coupling, which narrows the ground state's gap by 0.09 eV. Unless it is said below, a deep level stays put while those edges move, so its depth changes by that edge's shift.", "Only the nearest neighbours are listed, so longer bonds may be left out.", "The remaining notes are on the crystal's structure and ground state.", "The gap in r²SCAN is typically 20 to 30% too narrow, by our tests."], "caution": "Some of these results are doubtful; see the notes after them.", "structure": {"cell": {"a": 8.517, "c": 21.923}, "sites": [["Ti", "3a", 0, 0, 0], ["Ti", "3a", 0, 0, 0.2187], ["Ti", "3a", 0, 0, 0.5019], ["W", "3a", 0, 0, 0.7184], ["P", "9b", 0.0005, 0.7229, 0.1106], ["P", "9b", 0.0009, 0.2849, 0.6078], ["O", "9b", 0.0159, 0.8235, 0.0522], ["O", "9b", 0.0147, 0.8263, 0.7671], ["O", "9b", 0.0477, 0.2029, 0.5546], ["O", "9b", 0.0569, 0.2095, 0.267], ["O", "9b", 0.1528, 0.4776, 0.6178], ["O", "9b", 0.1607, 0.478, 0.3336], ["O", "9b", 0.1711, 0.7119, 0.1207], ["O", "9b", 0.1809, 0.7215, 0.8319]], "relaxed_in": "r²SCAN", "starting_structure": "a calculated one from the Materials Project"}, "values": {"stable_charges": null, "transition_levels": null}, "ground_state": {"method": "r²SCAN", "program": "our DFT code", "energy_above_hull_meV_per_atom": 2, "magnetic_order": "none"}, "notes_on_the_results": {"notes": ["The defect's levels aren't settled, since at a charge of −1 a run didn't finish or didn't settle.", "The study goes on without counting those runs of the defect, so none of the numbers below is settled. As the Fermi level rises through the gap, the defect's charge goes from 0 to −1. (0/−1) lies 0.78 eV above the valence-band top and 3.15 eV below the conduction-band bottom: its hole traps itself on a pair of O that were 2.48 Å apart. That comes from the closed shell's own orbital, counted from the band edge, which avoids the self-interaction that spreads such a carrier. This level moves with that edge, so HSE06's shift is no part of its depth.", "At a charge of −1, it has 6 O at 1.96 to 2.00 Å, where W had 6 O at 1.88 to 1.91 Å. At a charge of 0 the defect has the trapped hole. It is shared by two O, which close from 2.48 to 2.35 Å and hold 42% and 35% of its orbital.", "Formation energy, not settled: 0.69 eV with the Fermi level in mid-gap (1.88 eV at the valence-band top and −1.27 eV at the conduction-band bottom), under the conditions of growth that favour the defect most, with chemical potentials, counted from the elements at 0 K, of −7.91 eV for Nb and −5.95 eV for W, in equilibrium with O₂ gas at 1000 K and 1 bar, solid WO₃ from the Materials Project, solid TiP₂O₇ (structure by analogy), solid Ti₂O(PO₄)₂ (structure by analogy) and solid TiNb(PO₄)₃ from the Materials Project. Where the energy is below zero, the defect would form until it had moved the Fermi level. These energies put the crystal 2 meV per atom above its competing phases of other formulas, which is within the functional's error, so it is taken as level with them, which narrows the chemical potentials' range or fixes them.", "At a charge of 0 the defect can capture an electron from the conduction-band bottom, which frees 3.15 eV. Its luminescence isn't settled, since its levels aren't, so these numbers are only for information. The atoms then move, by 2.1 amu^½ Å in mass-weighted distance, and give 1.18 eV to phonons, so the emission peaks at 1.98 eV. Of that relaxation, 0.33 eV is the correction for the cell's size, mostly for the ions' polarisation beyond it. The motion and its forces are only those within the cell. By the forces that set off that motion, the phonons' mean energy is 79 meV, and so the Huang–Rhys factor is 15. That makes the band 0.72 eV wide at half its height in the cold, and 0.75 eV at 300 K. The two states' parabolas cross 0.83 eV up, which is the classical barrier to capture without light. Any error in HSE06's gap passes into these energies.", "At a charge of −1 at least one starting structure didn't settle, or rearranged the whole cell, and is left out. Where Nb has a partly filled d or f shell, its levels are less sure, since r²SCAN misplaces such a shell."]}, "run_times": {"this_property": ["Our DFT code, r²SCAN single point (34 atoms, 3×3×3 k-mesh): 19 s on 4 vCPUs (AMD EPYC).", "Our DFT code, HSE06 single point with band energies (34 atoms, 3×3×3 k-mesh, bands at 3 k-points): 3.2 min on 16 vCPUs (AMD EPYC).", "Our DFT code, r²SCAN single point with band energies (34 atoms, 50 k-points, bands at 4 k-points): 11 s on 16 vCPUs (AMD EPYC).", "Our DFT code, r²SCAN DFPT Γ-point phonons, permittivity and Born charges with their ground state (34 atoms, 50 k-points, further k-points of its own for the field's response): 2.6 min on 16 vCPUs (AMD EPYC).", "pydefect, finite-size charge corrections, 14 runs: 1 to 7 s each on 4 vCPUs (AMD EPYC), summing to 37 s.", "Its runs, timed or not, include those on the perfect crystal, and any on an element, but not those behind its hull of competing phases."]}}